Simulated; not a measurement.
{"material": "amorphous Ge₇₀Zr₃₀ oxide", "family": "optical oxide films and glasses", "design": {"base": "Ge", "second": "Zr", "second_percent": 30, "third": null, "third_percent": 0, "fourth": null, "fourth_percent": 0}, "nominal_atomic_percent": {"Ge": 23.33, "O": 66.67, "Zr": 10.0}, "method": "The learned potential PET-MAD-S 1.6 cooled 6 melts of about 100 atoms (starting temperature 3500 to 3700 K) at 78 to 81 K/ps, with its pressure corrected to DFT's, to 45% of their starting temperature, and then to 300 K in a few ps. r²SCAN+rVV10 then relaxed each glass's atoms and volume at 0 K. Springs kept the hot anions from pairing. So fast a quench leaves more disorder than a real glass has, and the composition may really crystallise or unmix. VASP then calculated the cells in r²SCAN+rVV10 at one k-point, without spin. A learned potential proposes how the ions follow a strain or a field, and directions in which it slides are pinned. That can leave one cell's modulus a fifth too high. The moduli are Voigt's averages, an upper bound. Neighbours are counted within 1.32 times the cation's usual distance to its three nearest anions, and their means are over the cations. The mean bond length averages each kind of bond's median. The formation energy is from the elements' crystals and molecules, with no correction. The electrons' responses are plain r²SCAN's. The spectrum is of independent electrons on a finer mesh, with the empty bands raised by HSE06's shift. Tauc's line is fitted where α is 30,000 to 200,000 per cm, and no gap is given where it ends well below the cells' lowest transitions. The index is at 633 nm, from ε∞ in a finite field, with that spectrum's dispersion.", "check_against_measurements": {"summary": "Against measurements on dense films and bulk glasses of oxides and oxynitrides, this method's mean error, and its root-mean-square error in a change, were: density 1% low and 5% (45 cases); Young's modulus 18% low and 21% (29 cases); index 1% high and 3% (34 cases); dielectric constant κ 3% low and 37% (76 cases); Tauc gap 13% low and 23% (31 cases, and 1 with no value). Over amorphous materials of all sorts, they were 1% high and 2% for 50 bond lengths, and 1% high and 13% for 53 coordination numbers. No formation energy or thermal conductivity was compared.", "properties": {"density": {"bar": "met", "least_change_taken_as_resolved": "12%"}, "Young's modulus": {"bar": "missed, with an error in a change of 21% (23% among films), against a bar of 11% and 64% for predicting no change", "least_change_taken_as_resolved": "26%"}, "refractive index": {"bar": "missed, with an error in a change of 4.1% among films, against a bar of 3.5% and 19% for predicting no change", "least_change_taken_as_resolved": "7%"}, "dielectric constant κ": {"bar": "missed, with an error in a change of 37% (45% among films), against a bar of 15% and 90% for predicting no change", "least_change_taken_as_resolved": "57%"}, "Tauc gap": {"bar": "missed, with an error in a change of 23%, against a bar of 9% and 39% for predicting no change", "least_change_taken_as_resolved": "26%"}, "mean bond length": {"bar": "missed, with an error in a change of 2.7% among films, against a bar of 2% and 22% for predicting no change", "least_change_taken_as_resolved": "4%"}, "mean coordination number": {"bar": "missed, with an error in a change of 13% (15% among films), against a bar of 10% and 69% for predicting no change", "least_change_taken_as_resolved": "17%"}}}, "known_limit": "In the comparison with measurements, five of nine films with much La or Zr had a calculated κ of 1.6 to 1.8 times the measured one, though two of LaLuO₃ had a third too little. So a rise in κ that comes from adding either may not be real.", "density_g_per_cm3": {"mean": 4.398, "standard_error": 0.086, "cells": 6}, "youngs_modulus_gpa": {"mean": 74.712, "standard_error": 4.554, "cells": 6}, "refractive_index": {"mean": 1.817, "standard_error": 0.012, "cells": 4}, "static_dielectric_constant": {"mean": 9.749, "standard_error": 0.267, "cells": 4}, "tauc_gap_ev": {"mean": 5.018, "standard_error": 0.018, "cells": 4}, "mean_coordination": {"mean": 4.845, "standard_error": 0.042, "cells": 6}, "mean_bond_length_angstrom": {"mean": 1.908, "standard_error": 0.005, "cells": 6}, "formation_energy_ev_per_atom": {"mean": -2.276, "standard_error": 0.005, "cells": 6}, "neighbours": {"Ge": {"O": {"number": 4.243, "median_distance_angstrom": 1.765}}, "O": {"Ge": {"number": 1.485, "median_distance_angstrom": 1.765}, "Zr": {"number": 0.938, "median_distance_angstrom": 2.136}}, "Zr": {"O": {"number": 6.25, "median_distance_angstrom": 2.136}}}, "spectrum": {"note": "Near and below the gap it includes the defect states that so fast a quench leaves.", "photon_energy_ev": [4.0, 4.5, 5.0, 5.5, 6.0, 6.5, 7.0, 7.5, 8.0], "epsilon_2": [0.0, 0.0, 0.028, 0.194, 0.573, 1.264, 2.234, 3.02, 3.224]}, "notes_on_the_results": {"remarks": ["HSE06's highest filled and lowest empty levels at Γ, which may be a defect's, lie 4.65, 4.91, 4.79, 4.65 eV apart in the cells. It puts the six levels on each side of the gap 1.24 eV further apart, on average, than r²SCAN does.", "Tauc's line is fitted to the cells' mean r²SCAN spectrum of independent electrons, raised by that much, where α is 30,000 to 200,000 cm⁻¹. α first reaches 10,000 cm⁻¹ at 5.20 eV and 100,000 cm⁻¹ at 6.15 eV.", "The cells' own indices are 1.839, 1.811, 1.832, 1.786, and those cells' mean density is 4.281 g/cm³."]}, "run_times": ["melt and quench on the learned potential PET-MAD-S 1.6, 6 runs (99 to 102 atoms): 5,476 to 8,681 s each on 4 vCPUs (AMD EPYC).", "r²SCAN+rVV10 relaxation in VASP, 6 runs (99 to 102 atoms): 754 to 2,778 s each on 16 vCPUs (AMD EPYC, Intel Xeon).", "r²SCAN response to a field in VASP, 4 runs (99 to 102 atoms): 1,684 to 2,890 s each on 16 vCPUs (AMD EPYC, Intel Xeon).", "r²SCAN+rVV10 force constants in VASP, 4 runs (99 to 102 atoms): 931 to 1,558 s each on 16 vCPUs (AMD EPYC, Intel Xeon).", "r²SCAN+rVV10 elastic constants in VASP, 6 runs (99 to 102 atoms): 1,522 to 2,620 s each on 16 vCPUs (AMD EPYC, Intel Xeon).", "HSE06 levels in VASP, 4 runs (99 to 102 atoms): 302 to 535 s each on 16 vCPUs (Intel Xeon).", "r²SCAN optical spectrum in VASP, 4 runs (99 to 102 atoms): 758 to 1,314 s each on 16 vCPUs (AMD EPYC, Intel Xeon)."]}